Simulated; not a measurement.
{"formula": "BiNiSbO6", "space_group": "P4_2nm", "property": "electric field gradients and quadrupole couplings", "method": {"name": "r²SCAN+U (U = 2.4 eV on Ni)", "program": "our DFT code", "known_error": "In our tests on 74 crystals, none a known magnet or with a U, 83 quadrupole couplings lay typically 10% from the measured ones, but small ones can be far off, and in four salts with nearly degenerate d orbitals Fe's Mössbauer splittings were mostly 1.6 to 3 times too large."}, "notes": ["The gradients are for atoms at rest. Vzz is the tensor's principal value of largest size. A coupling is the size of eQVzz/h, for the isotope's tabulated quadrupole moment Q (Stone, IAEA, INDC(NDS)-0833, 2021, and for Bi arXiv:2503.19488). A site's number counts its element's sites in the structure's order. The gradients are calculated with harder PAW data than usual, which can change the gradients at elements other than Bi by about a tenth.", "Spin–orbit coupling is left out, which can move the gradients at and beside Bi and Sb. In our tests it moved some heavy elements' by next to nothing, and Bi's in Bi₂Se₃ by over half.", "The gradient at Ni is less sure than the known error says. In our repeats of gradients over 0.3 × 10²¹ V/m² that passed our other checks, our DFT code's and VASP's sizes differed by over a quarter at 17 of 48 sites of Ni and 12 of 44 of Ir, against 4% of all others.", "The gradients are those of the magnetic state, whose order, uneven filling of the orbitals or slight distortion can give a site a gradient or an asymmetry that the structure's symmetry forbids. Where it makes a site's atoms differ, the largest is given. An NQR line leaves out the hyperfine field of that order, which would split it.", "The remaining notes are on the crystal's structure and ground state.", "In our tests on oxides of divalent Mn or Ni, the gap in r²SCAN with a U was mostly too narrow, by up to 1.8 eV.", "r²SCAN+U can choose the wrong magnetic order, or give one to a crystal that really has none."], "caution": "Some of these results are doubtful; see the notes after them.", "structure": {"cell": {"a": 4.747, "c": 9.491}, "sites": [["Bi", "2a", 0, 0, 0], ["Ni", "2a", 0, 0, 0.3317], ["Sb", "2a", 0, 0, 0.6653], ["O", "4c", 0.1871, 0.1871, 0.5035], ["O", "4c", 0.1943, 0.1943, 0.8246], ["O", "4c", 0.2021, 0.2021, 0.1684]], "relaxed_in": "r²SCAN+U (U = 2.4 eV on Ni)", "starting_structure": "a calculated one from the Alexandria database"}, "values": {"sites": {"Bi": {"Vzz_1e21_V_per_m2": -12.0, "asymmetry": 0.8, "Vzz_axis": "along c", "isotope": "209Bi", "quadrupole_coupling_size_MHz": 123, "highest_NQR_line_MHz": 19.3}, "Ni": {"Vzz_1e21_V_per_m2": -1.28, "asymmetry": 0.24, "isotope": "61Ni", "quadrupole_coupling_size_MHz": 5.02, "highest_NQR_line_MHz": 2.53}, "Sb": {"Vzz_1e21_V_per_m2": -5.95, "asymmetry": 0.26, "isotope": "121Sb", "quadrupole_coupling_size_MHz": 78.1, "highest_NQR_line_MHz": 23.1}, "O1": {"Vzz_1e21_V_per_m2": -11.8, "asymmetry": 0.8, "isotope": "17O", "quadrupole_coupling_size_MHz": 7.32, "highest_NQR_line_MHz": 2.0}, "O2": {"Vzz_1e21_V_per_m2": -12.7, "asymmetry": 0.53, "isotope": "17O", "quadrupole_coupling_size_MHz": 7.84, "highest_NQR_line_MHz": 2.24}, "O3": {"Vzz_1e21_V_per_m2": -12.5, "asymmetry": 0.8, "isotope": "17O", "quadrupole_coupling_size_MHz": 7.75, "highest_NQR_line_MHz": 2.12}}}, "ground_state": {"method": "r²SCAN+U", "program": "our DFT code", "energy_above_hull_meV_per_atom": 17, "magnetic_order": "antiferromagnetic"}, "notes_on_the_results": {"notes": ["By Löwdin's projections, Bi's p orbital along the axis of Vzz holds 0.55 electrons, and the two across it 0.55 each on average. These counts move charge from anions to cations, so they compare only between sites with like neighbours, and to about 0.03 electron. In our tests an imbalance of under 0.2 electron followed the gradient poorly.", "Where the asymmetry is near 1, Vzz's sign and axis say little.", "The remaining notes are on the crystal's structure and ground state.", "The ground state's band edges weren't searched for again with spin–orbit coupling, so its gap with that may be too wide."]}, "run_times": {"this_property": ["Our DFT code, r²SCAN+U single point with electric field gradients (36 atoms, 96 k-points, spin-polarised, 800 eV cutoff): 4.5 min on 16 vCPUs (AMD EPYC).", "Our DFT code, r²SCAN+U single point (36 atoms, 96 k-points, spin-polarised): 2.7 min on 16 vCPUs (AMD EPYC).", "Together these used 1.9 vCPU-hours."]}}